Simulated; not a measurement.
{"material": "amorphous Ge₃₁Sb₂₉S₄₀", "family": "selector and phase-change alloys", "design": {"base": "Ge", "second": "S", "second_percent": 40, "third": "Sb", "third_percent": 29, "fourth": null, "fourth_percent": 0}, "nominal_atomic_percent": {"Ge": 31.0, "S": 40.0, "Sb": 29.0}, "method": "One cell of this glass, which learned potentials quenched from the melt and DFT then relaxed. One cell's values scatter about the glass's. The melts were cooled under a load, which was chosen to bring six trial glasses near their measured densities. So fast a quench leaves more disorder than a real glass has, and the composition may really crystallise or unmix. VASP then calculated the cells in r²SCAN+rVV10 at one k-point, without spin. A cell counts as relaxed if no force is over 0.15 eV/Å. A learned potential proposes how the ions follow a strain or a field, and directions in which it slides are pinned. That can leave one cell's modulus a fifth too high. The moduli are Voigt's averages, an upper bound. Neighbours are counted within 0.4 Å of the sum of their covalent radii but not across four-membered rings, and their means are over the atoms. The mean bond length averages each kind of bond's median. The formation energy is from the elements' crystals and molecules, whose runs had their own cutoff and k-meshes, with no correction. The electrons' responses are plain r²SCAN's. The spectrum is of independent electrons on a finer mesh, with the empty bands raised by HSE06's shift. Tauc's line is fitted where α is 100,000 to 400,000 per cm. The index is at 1550 nm, from that spectrum alone. The index leaves out the defects' absorption, below the Tauc gap or under 0.25 eV in r²SCAN. A nearly gapless cell's index can be a fifth from the others'.", "check_against_measurements": {"summary": "Against measurements on chalcogenide films and glasses, this method's mean error, and its root-mean-square error in a change, were: density 3% low and 4% (32 cases, and 1 with no value); Young's modulus 14% low and 20% (32 cases); index 7% high and 11% (18 cases); dielectric constant κ 4% high and 24% (8 cases, and 2 with no value); Tauc gap 22% low and 29% (27 cases). Over amorphous materials of all sorts, they were 1% high and 2% for 50 bond lengths, and 1% high and 13% for 53 coordination numbers. Between like materials the Tauc gap did no better than predicting no change. There were too few cases to judge dielectric constant κ. No formation energy or thermal conductivity was compared.", "properties": {"density": {"bar": "met", "least_change_taken_as_resolved": "10%"}, "Young's modulus": {"bar": "missed, with an error in a change of 20%, against a bar of 13% and 44% for predicting no change", "least_change_taken_as_resolved": "22%"}, "refractive index": {"bar": "missed, with an error in a change of 11%, against a bar of 3.5% and 22% for predicting no change", "least_change_taken_as_resolved": "13%"}, "mean bond length": {"bar": "missed, with an error in a change of 2.7% among films, against a bar of 2% and 22% for predicting no change", "least_change_taken_as_resolved": "4%"}, "mean coordination number": {"bar": "missed, with an error in a change of 13% (15% among films), against a bar of 10% and 69% for predicting no change", "least_change_taken_as_resolved": "17%"}}, "failed": {"Tauc gap, between like materials": "an error in a change of 29%, against a bar of 9% and 24% for predicting no change"}}, "atoms_in_the_cell": {"Ge": 30, "S": 39, "Sb": 28}, "density_g_per_cm3": 4.272, "youngs_modulus_gpa": 30.127, "mean_coordination": 2.969, "mean_bond_length_angstrom": 2.496, "formation_energy_ev_per_atom": -0.1, "static_dielectric_constant": 18.58, "refractive_index": 3.71, "tauc_gap_ev": 0.773, "bulk_modulus_gpa": 20.347, "shear_modulus_gpa": 12.02, "electronic_dielectric_constant": 12.638, "hse06_gap_between_levels_at_gamma_ev": 0.731, "failures": [], "structure_from_the_learned_potential": {"cubic_cell_side_angstrom": 13.791, "positions_angstrom": {"Ge": [[2.31, 9.426, 11.829], [6.802, 11.917, 7.417], [6.297, 9.404, 11.301], [0.846, 12.479, 12.725], [6.757, 13.376, 4.399], [2.419, 8.043, 5.068], [4.313, 10.988, 8.083], [6.606, 2.258, 12.494], [10.772, 6.917, 7.298], [6.01, 3.206, 0.915], [6.741, 7.531, 12.79], [7.779, 13.14, 10.496], [12.698, 1.693, 8.24], [3.574, 10.358, 13.781], [0.045, 3.407, 4.465], [12.196, 0.692, 0.647], [11.218, 9.974, 6.02], [11.414, 2.775, 3.723], [12.929, 7.502, 12.927], [11.494, 3.784, 8.579], [7.522, 9.278, 0.585], [1.118, 2.324, 7.296], [10.092, 8.998, 0.607], [9.974, 12.665, 3.35], [5.525, 0.456, 9.929], [13.044, 13.486, 5.333], [0.751, 8.898, 6.751], [1.995, 11.076, 7.2], [2.069, 13.673, 9.598], [0.109, 3.431, 1.111]], "S": [[6.87, 11.311, 5.169], [7.895, 9.958, 7.897], [4.828, 0.999, 12.071], [0.654, 12.583, 8.276], [4.316, 9.157, 5.636], [6.005, 13.355, 2.296], [3.939, 12.432, 10.013], [0.601, 1.281, 0.968], [1.324, 4.262, 2.781], [11.947, 0.382, 3.241], [10.027, 8.143, 5.55], [12.635, 12.37, 13.623], [1.176, 1.479, 5.166], [10.433, 11.968, 5.585], [7.459, 5.846, 4.532], [8.049, 3.468, 7.1], [8.732, 0.559, 4.487], [11.596, 10.255, 8.205], [3.589, 8.847, 1.632], [1.218, 0.595, 11.529], [0.55, 4.284, 12.895], [8.965, 6.553, 8.56], [7.119, 8.794, 2.695], [11.747, 3.709, 1.557], [11.174, 9.718, 2.444], [10.276, 6.773, 1.026], [8.081, 3.394, 1.738], [11.646, 1.278, 6.331], [12.814, 5.097, 9.871], [0.798, 10.903, 11.161], [11.285, 4.841, 6.584], [2.882, 1.696, 8.553], [5.377, 0.604, 5.791], [13.218, 9.629, 5.055], [2.424, 12.213, 0.53], [11.543, 9.305, 12.656], [2.441, 12.382, 5.452], [0.042, 7.405, 1.175], [1.065, 7.568, 11.694]], "Sb": [[9.207, 2.805, 9.503], [8.46, 10.365, 10.195], [4.54, 5.323, 1.705], [9.321, 0.115, 8.451], [3.826, 4.668, 11.229], [6.047, 11.266, 13.219], [10.865, 1.865, 11.86], [11.771, 13.663, 10.019], [4.453, 1.476, 2.195], [8.167, 3.41, 4.304], [11.947, 7.394, 2.767], [8.515, 5.697, 12.217], [3.87, 10.998, 4.025], [4.22, 6.791, 13.084], [8.579, 0.449, 12.833], [3.137, 6.412, 9.041], [4.113, 8.976, 9.885], [3.346, 5.519, 5.126], [0.928, 4.909, 6.59], [6.588, 4.186, 10.585], [5.76, 3.543, 7.778], [9.91, 7.645, 10.54], [1.603, 9.564, 2.958], [5.282, 6.308, 7.131], [7.254, 6.333, 2.167], [12.061, 5.004, 12.251], [5.298, 2.77, 4.673], [12.704, 8.139, 8.787]]}}, "structure_relaxed_by_dft": {"cubic_cell_side_angstrom": 13.852, "positions_angstrom": {"Ge": [[2.252, 9.445, 11.865], [6.774, 11.906, 7.458], [6.312, 9.374, 11.378], [0.84, 12.525, 12.785], [6.772, 13.409, 4.375], [2.468, 8.05, 5.145], [4.274, 10.939, 8.079], [6.679, 2.241, 12.587], [10.833, 6.972, 7.273], [6.067, 3.18, 0.95], [6.818, 7.535, 12.923], [7.858, 13.175, 10.506], [12.789, 1.775, 8.301], [3.544, 10.327, 13.831], [0.088, 3.436, 4.491], [12.247, 0.682, 0.697], [11.212, 10.088, 5.981], [11.497, 2.791, 3.794], [12.931, 7.549, 12.963], [11.573, 3.864, 8.665], [7.522, 9.357, 0.631], [1.154, 2.32, 7.335], [10.089, 9.078, 0.642], [10.104, 12.714, 3.25], [5.557, 0.358, 9.96], [13.062, 13.545, 5.422], [0.673, 9.028, 6.634], [1.958, 11.142, 7.233], [2.075, 13.72, 9.665], [0.135, 3.452, 1.13]], "S": [[6.895, 11.345, 5.196], [7.807, 9.89, 7.906], [4.839, 1.089, 12.027], [0.654, 12.698, 8.268], [4.374, 9.157, 5.82], [5.78, 13.281, 2.353], [3.918, 12.446, 10.08], [0.603, 1.288, 0.972], [1.393, 4.248, 2.798], [12.039, 0.367, 3.286], [10.089, 8.184, 5.527], [12.718, 12.396, 13.741], [1.149, 1.453, 5.196], [10.319, 12.029, 5.524], [7.536, 5.903, 4.546], [8.058, 3.339, 7.103], [8.727, 0.574, 4.19], [11.604, 10.386, 8.171], [3.574, 8.824, 1.639], [1.192, 0.591, 11.6], [0.565, 4.338, 12.968], [9.032, 6.528, 8.543], [7.082, 8.866, 2.748], [11.842, 3.783, 1.613], [11.245, 9.807, 2.429], [10.291, 6.848, 1.078], [8.171, 3.51, 1.697], [11.675, 1.327, 6.407], [12.737, 5.283, 9.996], [0.757, 10.955, 11.201], [11.385, 4.888, 6.624], [2.89, 1.715, 8.654], [5.517, 0.657, 5.827], [13.204, 9.826, 4.956], [2.461, 12.245, 0.486], [11.471, 9.327, 12.679], [2.558, 12.435, 5.503], [0.039, 7.51, 1.124], [0.99, 7.599, 11.682]], "Sb": [[9.303, 2.832, 9.579], [8.447, 10.337, 10.185], [4.531, 5.294, 1.722], [9.413, 0.157, 8.474], [3.942, 4.671, 11.386], [6.007, 11.27, 13.252], [10.892, 1.884, 11.933], [11.841, 13.762, 10.064], [4.426, 1.487, 2.197], [8.209, 3.47, 4.282], [12.033, 7.478, 2.759], [8.677, 5.814, 12.202], [3.96, 10.954, 4.117], [4.263, 6.804, 13.192], [8.631, 0.384, 12.912], [3.25, 6.38, 9.152], [4.082, 8.98, 9.958], [3.451, 5.516, 5.193], [0.999, 4.897, 6.62], [6.728, 4.225, 10.711], [5.828, 3.513, 7.909], [9.999, 7.752, 10.441], [1.661, 9.564, 3.046], [5.377, 6.275, 7.221], [7.233, 6.401, 2.187], [12.097, 4.993, 12.408], [5.33, 2.775, 4.64], [12.781, 8.289, 8.693]]}}, "run_times": ["melt and quench on a learned NEP in LAMMPS, and an anneal on PET-MAD-S 1.6, 6 runs (97 to 103 atoms): 1,158 to 1,276 s each on 4 vCPUs (AMD EPYC).", "r²SCAN+rVV10 relaxation in VASP, 6 runs (97 to 103 atoms): 371 to 1,422 s each on 16 vCPUs (AMD EPYC, Intel Xeon).", "r²SCAN response to a field in VASP, with no result, 2 runs: 51 to 7,421 s each on 16 vCPUs (AMD EPYC, Intel Xeon).", "r²SCAN+rVV10 elastic constants in VASP, 6 runs (97 to 103 atoms): 697 to 1,334 s each on 16 vCPUs (AMD EPYC, Intel Xeon).", "HSE06 levels in VASP, 4 runs (97 to 103 atoms): 149 to 193 s each on 16 vCPUs (AMD EPYC).", "r²SCAN optical spectrum in VASP, 4 runs (97 to 103 atoms): 405 to 776 s each on 16 vCPUs (AMD EPYC).", "r²SCAN response to a field in VASP, 2 runs (97 to 103 atoms): 1,667 to 4,936 s each on 16 vCPUs (AMD EPYC).", "r²SCAN+rVV10 force constants in VASP, 2 runs (97 to 103 atoms): 388 to 573 s each on 16 vCPUs (AMD EPYC, Intel Xeon)."]}